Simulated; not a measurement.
{"formula": "Cs4Ge(P2Se6)2", "space_group": "Pca2_1", "property": "the gap and the moments in a hybrid functional", "method": {"name": "a hybrid functional, starting from the crystal as relaxed in r²SCAN+rVV10", "program": "dft", "settings": {"hybrid": "r2SCANh"}, "run_in": "r²SCANh", "as_run": ["The DFT code calculated the crystal as relaxed in r²SCAN+rVV10, with no atom moved, in r²SCANh, which has 10% exact exchange at every range, with the rest of exchange and correlation from r²SCAN."], "in_general": "Bands and any moments are made self-consistent in the hybrid from the ground state's magnetic order, with atoms held and without spin–orbit coupling. The less a crystal screens, the more exact exchange it needs. In our tests against 125 nonmagnetic solids' measured gaps, HSE06 was mostly nearer where PBE0 gave under 5 eV, which averaged 0.5 too wide. PBE0 was nearer above. Beyond 6.5 eV both fell short. The DFT code gives the levels and the moments, and our own scripts find the band edges among them."}, "notes": ["The DFT code calculated the crystal as relaxed in r²SCAN+rVV10, with no atom moved, in r²SCANh, which has 10% exact exchange at every range, with the rest of exchange and correlation from r²SCAN."], "values": {"band_gap_by_r²SCANh_in_eV": 2.12}, "structure": {"cell": {"a": 14.257, "b": 7.589, "c": 24.61}, "sites": [["Cs", "4a", 0.035, 0.2347, 0], ["Cs", "4a", 0.124, 0.27, 0.3919], ["Cs", "4a", 0.1737, 0.6828, 0.1259], ["Cs", "4a", 0.1797, 0.7176, 0.7652], ["Ge", "4a", 0.0774, 0.1681, 0.6917], ["P", "4a", 0.0466, 0.726, 0.3038], ["P", "4a", 0.1002, 0.2267, 0.8372], ["P", "4a", 0.1074, 0.3346, 0.5562], ["P", "4a", 0.2069, 0.1105, 0.5766], ["Se", "4a", 0.0169, 0.7556, 0.0162], ["Se", "4a", 0.0557, 0.945, 0.2386], ["Se", "4a", 0.0591, 0.4791, 0.2613], ["Se", "4a", 0.0697, 0.4389, 0.6422], ["Se", "4a", 0.1041, 0.9384, 0.6283], ["Se", "4a", 0.1053, 0.9788, 0.8778], ["Se", "4a", 0.1347, 0.458, 0.8826], ["Se", "4a", 0.1408, 0.7798, 0.3685], ["Se", "4a", 0.1821, 0.1958, 0.1292], ["Se", "4a", 0.1889, 0.5322, 0.5166], ["Se", "4a", 0.1941, 0.2216, 0.759], ["Se", "4a", 0.2391, 0.9835, 0.5023]], "relaxed_in": "r²SCAN+rVV10", "starting_structure": "a measured one from the Crystallography Open Database"}, "notes_on_the_results": {"notes": ["Band gap (r²SCANh): 2.12 eV, direct, at Γ. r²SCAN+rVV10's own gap is 1.56 eV, and direct."]}, "run_times": {"this_calculation": ["r²SCANh single point with band energies (84 atoms, 4 k-points, bands at 1 k-point): 9.2 min on 32 vCPUs (AMD EPYC)."]}}